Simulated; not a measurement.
{"formula": "PbCd2Br6", "space_group": "C2/m", "property": "refractive index and optical absorption", "method": {"name": "r²SCAN+rVV10 by independent particles, moved to HSE06's gap, without excitons, local fields, phonons or spin–orbit coupling", "program": "dft", "known_error": "In our tests on 54 crystals with direct gaps over 1.2 eV, it missed the refractive index measured below the gap by 3% on average, while Abbe numbers were about a quarter too high, and absorption near the edge was often only half the measured."}, "notes": ["Local fields would lower the index and the absorption most for light polarised perpendicular to its layers. In our tests on four layered semiconductors, that index less the one within the layers was 0.2 to 0.6 too high, so a large birefringence may be half the real one, and a small one many times too small or of the wrong sign. If p, d or f levels of Pb form a band edge, spin–orbit coupling mixes them, which can brighten a weak or forbidden transition, though not one that parity forbids, and can shrink the spread between polarisations.", "The onsets share the error of HSE06's gap. In our tests on 31 oxides and halides of Zn, Cd, Ga, In, Ge, Sn or Sb, HSE06's gap was nearly always narrower than the measured one, by 0.55 eV on average.", "In our tests on five halides of Tl or Pb, HSE06's gap with the coupling was 0.4 to 1.0 eV narrower than the measured one.", "Coordinates of k are in the reciprocal axes of the conventional cell.", "The remaining notes are on the crystal's structure and ground state.", "Without spin–orbit coupling, the gap in r²SCAN+rVV10 of a halide of Tl or Pb is typically about 10% too narrow."], "caution": "Some of these results are doubtful; see the notes after them.", "values": {"refractive_index_at_long_wavelengths": 2.07, "electronic_permittivity": 4.29, "refractive_index_at_589_nm": 2.15, "refractive_index_at_589_nm_by_polarisation": {"at 33° from a": 2.1, "along b": 2.15, "at 42° from c": 2.19}, "birefringence_at_long_wavelengths": 0.074, "birefringence_at_589_nm": 0.084, "abbe_number": 20, "onset_of_direct_absorption_at_1_per_μm_eV": 4.17, "onset_above_band_gap_eV": 0.54, "onset_of_direct_absorption_at_10_per_μm_eV": 4.67, "direct_absorption_at_589_nm_per_μm": 0, "efficiency_of_an_ideal_solar_cell_0.5_μm_thick_by_direct_absorption_percent": 0.0}, "structure": {"cell": {"a": 17.142, "b": 4.09, "c": 8.072, "beta": 99.1}, "sites": [["Pb", "2a", 0, 0, 0], ["Cd", "4i", 0.3301, 0, 0.6578], ["Br", "4i", 0.1669, 0, 0.5796], ["Br", "4i", 0.1774, 0, 0.1074], ["Br", "4i", 0.4942, 0, 0.7249]], "relaxed_in": "r²SCAN+rVV10", "starting_structure": "a calculated one from the Alexandria database"}, "ground_state": {"method": "r²SCAN+rVV10", "program": "dft", "energy_above_hull_meV_per_atom": 26, "magnetic_order": "none"}, "notes_on_the_results": {"notes": ["Every transition is moved up by 0.55 eV, which makes the least direct gap 4.16 eV, as in HSE06. The band gap in HSE06 is 3.63 eV, and without phonons nothing is absorbed between the two.", "The transition across r²SCAN+rVV10's least direct gap, at a point near k = (0.02, 0, 0.31), is weak: its Kane energy 2|p|²/m is 0.62 eV, as a mean over polarisations. The first transition at that point whose mean Kane energy is 1 eV or more lies 0.70 eV higher.", "Some polarisation reaches 1 per μm at 4.16 eV, and at 4.29 eV all of them do, a spread of 0.13 eV. The first polarisation lies at 4° from c and the last along b, 90° apart.", "Up to 11 eV, the mean ε₂, smoothed by 0.1 eV, has peaks of 7.8 at 6.4 eV and 4.3 at 10.1 eV.", "Spin–orbit coupling, which is left out, narrows the least direct gap by 0.35 eV, and may move the onsets by as much."]}, "run_times": {"this_property": ["HSE06 single point with band energies (9 atoms, 25 k-points, bands at 7 k-points): 10 s on 16 vCPUs (AMD EPYC).", "r²SCAN+rVV10 single point with independent-particle optics (9 atoms, 80 k-points, 40-point k-mesh for the optics, 98 bands, k·p interpolation between the k-points): 40 s on 4 vCPUs (AMD EPYC).", "r²SCAN+rVV10 single point with independent-particle optics (9 atoms, 80 k-points, 1 k-point for the optics, 24 empty bands): 23 s on 4 vCPUs (AMD EPYC).", "Together these used 6.9 vCPU-minutes."]}}